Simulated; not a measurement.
{"formula": "NdSm4N5", "space_group": "I4", "property": "Bader charges", "method": {"name": "r²SCAN, with Bader's analysis of the density", "program": "our DFT code", "known_error": "In our tests on ten compounds of lanthanides with 4f in the core, our DFT code's charge on the lanthanide was 0.03 to 0.08 e higher than VASP's, and no other element's differed by more."}, "notes": ["A Bader charge is not an oxidation state: in a salt it's usually smaller, and in an alloy it also counts how the atoms share the space.", "Our own script averages the atoms' charges, and gives any maximum of the density on a bond between two like atoms of a non-metal or metalloid to those atoms.", "The remaining notes are on the crystal's structure and ground state.", "The crystal's structure is within 0.1 Å of space group I4/m.", "Nd and Sm are calculated as trivalent, with their 4f electrons held in the core, so those moments and levels are left out. Their PAW files are pslibrary's, regenerated with an added f projector that was set by agreement with VASP.", "Sm's empty 4f level may really lie below the conduction band, and narrow the gap."], "caution": "The crystal's structure or ground state is in some doubt; see the notes after the results.", "values": {"mean_charges_e": {"Nd": 1.84, "Sm": 1.85, "N": -1.85}, "mean_basin_volumes_Å3": {"Nd": 17.3, "Sm": 16.4, "N": 16.1}}, "structure": {"cell": {"a": 8.018, "c": 5.081}, "sites": [["Nd", "2a", 0, 0, 0], ["Sm", "8c", 0.0997, 0.3006, 0.4995], ["N", "2a", 0, 0, 0.5069], ["N", "8c", 0.101, 0.3029, 0.0094]], "relaxed_in": "r²SCAN", "starting_structure": "a calculated one from the Alexandria database"}, "ground_state": {"method": "r²SCAN", "program": "our DFT code", "energy_above_hull_meV_per_atom": 2, "magnetic_order_without_4f_moments": "none"}, "notes_on_the_results": {"notes": ["The remaining notes are on the crystal's structure and ground state.", "In r²SCAN, a gap as narrow as this crystal's is often half the real one, or less."]}, "run_times": {"this_property": ["Our DFT code, r²SCAN single point with Bader charges (10 atoms, 256 k-points): 36 s on 4 vCPUs (Intel Xeon)."]}}